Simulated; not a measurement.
{"formula": "Sr2ZnGa", "space_group": "P2_1/m", "property": "relaxed structure and formation energy", "method": {"name": "r²SCAN", "program": "dft", "known_error": "On alloys and other crystals with few anions or none in our tests, it missed measured formation enthalpies by 0.05 eV per atom and volumes by 1.5% on average. Its competing phases and elements may have used any of our builds. Put on one zero, their energies agreed within 0.13 meV per atom in nine of ten, but about one magnetic run in fifty ended in another state."}, "notes": ["DFT took every step of the relaxation. No distortion of lower symmetry was looked for, except any that an order of spins or orbitals brings, so the crystal may be unstable against one.", "The hull is built from a list of measured and predicted phases of these elements, in the same method. Most of those were relaxed by a learned potential and then loosely by DFT, which in a few left the potential's cell as it was.", "The states at the Fermi level are averaged over about 0.1 eV.", "A label such as Sr1 counts that element's sites, in the structure's order.", "The formation energy is relative to fcc Sr (ferromagnetic in r²SCAN, unlike the real metal; the moments lower that metal by about 8 meV per Sr atom), hcp Zn and α-Ga."], "caution": "Some of these results are doubtful; see the notes after them.", "structure": {"cell": {"a": 6.244, "b": 4.601, "c": 9.087, "beta": 107.91}, "sites": [["Sr", "2e", 0.2136, 0.25, 0.4315], ["Sr", "2e", 0.7156, 0.25, 0.9257], ["Zn", "2e", 0.6768, 0.25, 0.2734], ["Ga", "2e", 0.1611, 0.25, 0.7811]], "relaxed_in": "r²SCAN", "before_relaxation": {"source": "a calculated one from the Alexandria database", "space_group": "P2_1/m", "cell": {"a": 6.325, "b": 4.662, "c": 9.071, "beta": 109.47}, "sites": [["Sr", "2e", 0.2139, 0.25, 0.4313], ["Sr", "2e", 0.7158, 0.25, 0.9254], ["Zn", "2e", 0.6695, 0.25, 0.2752], ["Ga", "2e", 0.157, 0.25, 0.7833]]}}, "values": {"formation_energy_eV_per_atom": -0.337, "energy_above_hull_meV_per_atom": 19, "cohesive_energy_eV_per_atom": 2.31, "band_gap_eV": 0.0, "states_at_fermi_level_per_eV_per_atom": 0.59, "unenhanced_sommerfeld_coefficient_mJ_per_K2_per_mol_of_atoms": 1.38, "density_g_per_cm3": 4.15, "volume_Å3_per_atom": 31.05, "magnetic_order": "none", "dimensions_of_bonding": 3, "is_polar": false, "nearest_neighbours_Å": {"Zn–Ga": 2.62, "Sr–Zn": 3.22}, "neighbours": {"Sr1": "4 Zn (1 at 3.22, 2 at 3.44 and 1 at 3.60 Å), 3 Ga (1 at 3.29 and 2 at 3.42 Å) and 6 Sr (2 at 4.00 and 4 at 4.11 Å)", "Sr2": "3 Zn (1 at 3.24 and 2 at 3.44 Å), 4 Ga (1 at 3.30 and 3 at 3.42 Å) and 6 Sr (2 at 4.07, 2 at 4.10 and 2 at 4.11 Å)", "Zn": "2 Ga at 2.62 Å (123° apart) and 7 Sr at 3.22 to 3.60 Å", "Ga": "2 Zn at 2.62 Å (123° apart) and 7 Sr (1 at 3.29, 1 at 3.30 and 5 at 3.42 Å)"}, "lowest_mixture_of_other_formulas": [{"formula": "Sr8Ga7", "space_group": "P2_13", "share_of_atoms": 0.536, "formation_energy_eV_per_atom": -0.481, "structure_is_from": "the Materials Project"}, {"formula": "SrZn", "space_group": "Pnma", "share_of_atoms": 0.357, "formation_energy_eV_per_atom": -0.201, "structure_is_from": "the Materials Project"}, {"formula": "SrZn2", "space_group": "Imma", "share_of_atoms": 0.107, "formation_energy_eV_per_atom": -0.246, "structure_is_from": "the Materials Project"}], "energy_above_that_mixture_meV_per_atom": 19}, "notes_on_the_results": {"notes": ["Started from a learned potential's guess instead, DFT relaxes the crystal into another form, which isn't clearly lower.", "Learned potentials relaxed some other structures of this formula and put them higher, and DFT didn't calculate them, so one may still be lower. The nearest is in space group Fm-3m, and is estimated to lie about 40 meV per atom higher.", "The relaxed crystal is itself among the listed phases, one from Alexandria.", "No lower state came from starting with parallel or opposed spins."]}, "run_times": {"relaxation_and_ground_state": ["The learned potential PET-MAD, first guess at the structure, which DFT may not use (8 atoms): 13 s on 4 vCPUs (Intel Xeon).", "r²SCAN single point, 15 runs (8 atoms): from 12 s (144 k-points, light settings) to 76 s (144 k-points, spin-polarised, light settings) on 4 vCPUs (AMD EPYC), summing to 8.1 min.", "r²SCAN single point, 8 runs: from 6 s (8 atoms, 378 k-points) to 25 s (8 atoms, 336 k-points, spin-polarised) on 16 vCPUs (AMD EPYC), summing to 2.0 min.", "r²SCAN relaxation, 5 runs (8 atoms): from 6 s (72 k-points, 4 steps) to 25 s (336 k-points, 6 steps) on 16 vCPUs (AMD EPYC), summing to 78 s.", "r²SCAN single point with band energies (8 atoms, 200 k-points, bands at 272 k-points): 11 s on 16 vCPUs (AMD EPYC).", "Together these used 89 vCPU-minutes."]}}